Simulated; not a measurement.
{"formula": "Bi2Mo3O12", "space_group": "P2_1/c", "property": "relaxed structure and ground state", "method": {"name": "RPBE", "program": "dft", "in_general": "The crystal is relaxed with density functional theory in a plane-wave PAW code, using RPBE, a GGA functional, with spin. DFT starts from a learned potential's guess (PET-MAD or PET-OMat) where that lies near the starting structure, and from the starting structure too where the guess goes far. A few collinear magnetic orders are tried wherever a moment survives, and the relaxation keeps the starting symmetry unless such an order lowers it. All this is at 0 K, for perfectly ordered crystals, without zero-point energy, spin–orbit coupling, a Hubbard U or long-range dispersion forces.", "caveats": ["Spin–orbit coupling, which is left out, may narrow this gap. In our tests on 266 insulators with bismuth, pooled over methods from PBE and r²SCAN to hybrids and G₀W₀, it took 0.45 eV off the gap in the median, and up to 1.7."]}, "values": {"volume_Å3_per_atom": 19.1, "density_g_per_cm3": 4.59, "formation_energy_eV_per_atom": -1.679, "band_gap_eV": 3.11, "least_direct_gap_eV": 3.13, "magnetic_order": "none"}, "structure": {"cell": {"a": 7.962, "b": 14.735, "c": 11.608, "beta": 107.54}, "sites": [["Bi", "4e", 0.081, 0.1658, 0.4259], ["Bi", "4e", 0.2487, 0.6657, 0.7459], ["Mo", "4e", 0.0812, 0.6553, 0.4109], ["Mo", "4e", 0.2749, 0.1606, 0.7962], ["Mo", "4e", 0.4431, 0.6596, 0.1174], ["O", "4e", 0.0523, 0.2123, 0.8092], ["O", "4e", 0.0068, 0.089, 0.2209], ["O", "4e", 0.0932, 0.2266, 0.0694], ["O", "4e", 0.1655, 0.5919, 0.5456], ["O", "4e", 0.1903, 0.0973, 0.6643], ["O", "4e", 0.2205, 0.7099, 0.1324], ["O", "4e", 0.2566, 0.7246, 0.3904], ["O", "4e", 0.3544, 0.5973, 0.9852], ["O", "4e", 0.3389, 0.083, 0.9083], ["O", "4e", 0.3481, 0.208, 0.4084], ["O", "4e", 0.4874, 0.0801, 0.2724], ["O", "4e", 0.4859, 0.2094, 0.7731]], "relaxed_in": "RPBE", "starting_structure": "a calculated one from the Materials Project", "before_relaxation": {"space_group": "P2_1/c", "cell": {"a": 7.695, "b": 11.408, "c": 11.848, "beta": 114.31}, "sites": [["Bi", "4e", 0.093, 0.1293, 0.4224], ["Bi", "4e", 0.2611, 0.6328, 0.7582], ["Mo", "4e", 0.0477, 0.6154, 0.4189], ["Mo", "4e", 0.2594, 0.1318, 0.7952], ["Mo", "4e", 0.4239, 0.6484, 0.1069], ["O", "4e", 0.0471, 0.2075, 0.8012], ["O", "4e", 0.059, 0.0517, 0.2384], ["O", "4e", 0.1244, 0.2119, 0.0769], ["O", "4e", 0.1421, 0.5485, 0.5752], ["O", "4e", 0.1526, 0.0575, 0.6535], ["O", "4e", 0.22, 0.6961, 0.1464], ["O", "4e", 0.2328, 0.7074, 0.4279], ["O", "4e", 0.297, 0.5578, 0.9777], ["O", "4e", 0.3105, 0.0272, 0.9056], ["O", "4e", 0.3785, 0.2068, 0.4307], ["O", "4e", 0.4579, 0.0479, 0.2802], ["O", "4e", 0.4831, 0.1889, 0.7897]]}}, "notes_on_the_results": {"notes": ["Relaxed Bi₂Mo₃O₁₂: space group P2_1/c, 68 atoms in the primitive cell, 19.10 Å³ per atom, 4.59 g/cm³", "Neighbours: Bi1 has 6 O at 2.22 to 2.83 Å. Bi2 has 6 O (5 at 2.23 to 2.47 and 1 at 2.83 Å). Mo1 has 4 O (2 at 1.77, 1 at 1.80 and 1 at 1.81 Å) [MoO₄ tetrahedron, angles 107 to 115°]. Mo2 and Mo3 have 5 O (4 at 1.69 to 1.98 and 1 at 2.29 to 2.31 Å) [distorted MoO₅ square pyramid; more O from 3.08 Å]. O1 and O6 have 1 Mo at 1.98 Å and 2 Bi at 2.22 to 2.39 Å. O2, O3, O4 and O7 have 1 Mo at 1.77 to 1.81 Å and 1 Bi at 2.28 to 2.54 Å (Mo–O–Bi 119 to 130°). O5 and O8 have 1 Mo at 1.74 to 1.75 Å and 1 Bi at 2.83 Å (Mo–O–Bi 126 to 127°). O9 and O11 have 1 Mo at 1.69 to 1.70 Å. O10 and O12 have 2 Mo (1 at 1.91 to 1.92 and 1 at 2.29 to 2.31 Å) and 1 Bi at 2.28 Å. The shortest Mo–Mo distance is 3.42 Å, Bi–Mo 3.55 Å and Bi–Bi 3.73 Å.", "The strongest bonds, judged by their lengths, form layers, and the shortest contact between those is O–O at 3.52 Å.", "DFT ends in this structure from the starting structure. From a learned potential's guess it ends instead in another form, with space group P2_1/c and 20.99 Å³ per atom, which is 34 meV per atom lower.", "Written out, that form is {\"group\": \"P2_1/c\", \"cell\": {\"a\": 7.655, \"b\": 13.815, \"c\": 13.687, \"beta\": 99.51}, \"sites\": [[\"Bi\", \"4e\", 0.2699, 0.1717, 0.5446], [\"Bi\", \"4e\", 0.1142, 0.6686, 0.6368], [\"Mo\", \"4e\", -0.042, 0.6129, 0.3639], [\"Mo\", \"4e\", 0.3613, 0.1164, 0.8264], [\"Mo\", \"4e\", 0.3044, 0.61, 0.0308], [\"O\", \"4e\", 0.2099, 0.1873, 0.8874], [\"O\", \"4e\", 0.0913, -0.0076, 0.1842], [\"O\", \"4e\", 0.2395, 0.1774, 0.1244], [\"O\", \"4e\", 0.0877, 0.6084, 0.4886], [\"O\", \"4e\", 0.2786, 0.115, 0.6927], [\"O\", \"4e\", 0.1124, 0.6861, 0.0376], [\"O\", \"4e\", 0.066, 0.6798, 0.2847], [\"O\", \"4e\", 0.235, 0.49, 0.9918], [\"O\", \"4e\", 0.3608, 0.0004, 0.8687], [\"O\", \"4e\", 0.5583, 0.1614, 0.5553], [\"O\", \"4e\", 0.5657, 0.1031, 0.3556], [\"O\", \"4e\", 0.5818, 0.1644, 0.854]]}", "Neighbours in that form: Bi1 has 6 O (4 at 2.16 to 2.38 and 2 at 2.88 to 2.96 Å). Bi2 has 6 O (5 at 2.17 to 2.46 and 1 at 2.98 Å). Mo1, Mo2 and Mo3 have 4 O at 1.70 to 1.85 Å [MoO₄ tetrahedron, angles 106 to 112°]. O1 and O6 have 1 Mo at 1.82 Å and 2 Bi (1 at 2.42 to 2.46 and 1 at 2.88 to 2.96 Å). O2, O3, O4, O5, O8, O10 and O12 have 1 Mo at 1.78 to 1.85 Å and 1 Bi at 2.16 to 2.38 Å (Mo–O–Bi 129 to 158°). O7 has 1 Mo at 1.74 Å and 1 Bi at 2.98 Å (Mo–O–Bi 158°). O9 and O11 have 1 Mo at 1.70 Å. The shortest Bi–Mo distance is 3.68 Å.", "What follows is of the first structure, and not of that form.", "Formation energy: −1.679 eV per atom, from rhombohedral Bi (space group R-3m), bcc Mo (space group Im-3m) and O₂ molecules.", "Magnetism: no moments survive from a start with parallel spins.", "Band gap (RPBE): 3.11 eV, indirect, from the zone-boundary point k = (0, 0, 0.5) to Γ. At their nearest, the two edges' k-points lie 0.28 Å⁻¹ apart. The least direct gap is 3.13 eV, at Γ. Spin–orbit coupling, which is left out, may narrow this gap. In our tests on 266 insulators with bismuth, pooled over methods from PBE and r²SCAN to hybrids and G₀W₀, it took 0.45 eV off the gap in the median, and up to 1.7. Here k is in the reciprocal axes of the conventional cell."]}, "run_times": {"this_calculation": ["The learned potential PET-MAD, first guess at the structure, which DFT may not use (68 atoms): 33 s on 4 vCPUs (AMD EPYC).", "RPBE single point, 3 runs (68 atoms): from 29 s (12 k-points, spin-polarised) to 33 s (45 k-points) on 16 vCPUs, summing to 91 s.", "RPBE relaxation, 6 runs (68 atoms): from 9 s (6 k-points, 2 steps) to 89 s (12 k-points, 21 steps) on 16 vCPUs (AMD EPYC), summing to 4.0 min.", "RPBE single point with band energies, 3 runs (68 atoms, 12 k-points): from 23 s (bands at 20 k-points) to 35 s (bands at 36 k-points) on 16 vCPUs (AMD EPYC), summing to 84 s.", "Together these used 1.9 vCPU-hours."]}}